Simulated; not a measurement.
{"formula": "AgInSn", "space_group": "P1", "property": "electric field gradients and quadrupole couplings", "method": {"name": "r²SCAN", "program": "dft", "known_error": "In our tests on 74 crystals, 83 quadrupole couplings of various elements lay typically 10% from the measured ones, and within 25% four times in five, though small ones can be far off."}, "notes": ["The gradients are for atoms at rest. Vzz is the tensor's principal value of largest size. A coupling is the size of eQVzz/h, for the isotope's tabulated quadrupole moment Q (Stone, IAEA, INDC(NDS)-0833, 2021). A site's number counts its element's sites in the structure's order.", "Spin–orbit coupling is left out, which can move the gradients at and beside In and Sn. In our tests it moved some heavy elements' by next to nothing, and Bi's in Bi₂Se₃ by over half.", "The remaining notes are on the crystal's structure and ground state.", "r²SCAN puts grey tin, the reference for Sn, about 0.1 eV per atom too far below white tin, the metal (against the real difference in Mehl et al., arXiv:2010.07168). So a metal's formation energy can be about 0.1 eV too high for each Sn atom, as our fit to measured intermetallics also finds, with a wide scatter. That changes its energy above the hull only where elemental Sn is a competing phase."], "structure": {"cell": {"a": 4.403, "b": 5.326, "c": 7.125, "alpha": 78.39, "beta": 72.03, "gamma": 65.83}, "sites": [["Ag", "1a", 0, 0, 0], ["Ag", "1a", 0.3001, 0.7628, 0.6355], ["In", "1a", 0.321, 0.1036, 0.2551], ["In", "1a", 0.5605, 0.1805, 0.6971], ["Sn", "1a", 0.7372, 0.5927, 0.9328], ["Sn", "1a", 0.975, 0.6673, 0.38]], "relaxed_in": "r²SCAN", "starting_structure": "a calculated one from the Alexandria database"}, "values": {"sites": {"Ag1": {"Vzz_1e21_V_per_m2": -1.97, "asymmetry": 0.13}, "Ag2": {"Vzz_1e21_V_per_m2": 2.62, "asymmetry": 0.78}, "In1": {"Vzz_1e21_V_per_m2": -2.32, "asymmetry": 0.03, "Vzz_axis": "towards a neighbouring Sn", "isotope": "115In", "quadrupole_coupling_size_MHz": 43.3, "highest_NQR_line_MHz": 7.21}, "In2": {"Vzz_1e21_V_per_m2": 9.78, "asymmetry": 0.68, "Vzz_axis": "at 88° to its shortest bond (to Ag)", "isotope": "115In", "quadrupole_coupling_size_MHz": 183, "highest_NQR_line_MHz": 29.3}, "Sn1": {"Vzz_1e21_V_per_m2": 11.6, "asymmetry": 0.49}, "Sn2": {"Vzz_1e21_V_per_m2": 4.17, "asymmetry": 0.41}}}, "ground_state": {"method": "r²SCAN", "program": "dft", "energy_above_hull_meV_per_atom": 96, "magnetic_order": "none"}, "notes_on_the_results": {"notes": ["By Löwdin's projections, In1's p orbital along the axis of Vzz holds 0.67 electrons, and the two across it 0.67 each on average; In2's p orbital along the axis of Vzz holds 0.51 electrons, and the two across it 0.69 each on average. These counts move charge from anions to cations, so they compare only between sites with like neighbours, and to about 0.03 electron. In our tests an imbalance of under 0.2 electron followed the gradient poorly.", "At Ag1, Ag2, Sn1 and Sn2, a coarser mesh of k-points may change the gradient by up to a quarter, or by 0.04 × 10²¹ V/m² where it is small.", "The remaining notes are on the crystal's structure and ground state.", "The crystal's structure is within 0.1 Å of space group Cm.", "Another structure of this formula, one from Alexandria in space group Ima2, lies 7 meV per atom below the crystal."]}, "run_times": {"this_property": ["r²SCAN single point with electric field gradients, 2 runs (6 atoms): 45 s (1,440 k-points) and 79 s (3,040 k-points) on 16 vCPUs (Intel Xeon).", "r²SCAN single point (6 atoms, 660 k-points): 30 s on 16 vCPUs (Intel Xeon).", "Together these used 41 vCPU-minutes."]}}